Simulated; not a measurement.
{"formula": "Gd2Ir2Cu", "space_group": "Immm", "property": "electric field gradients and quadrupole couplings", "method": {"name": "r²SCAN", "program": "dft", "known_error": "These runs use the DFT code's usual PAW data, as the ground state did."}, "notes": ["The gradients are for atoms at rest. Vzz is the tensor's principal value of largest size. A coupling is the size of eQVzz/h, for the isotope's tabulated quadrupole moment Q (Stone, IAEA, INDC(NDS)-0833, 2021).", "Spin–orbit coupling is left out, which can move the gradients at and beside Gd and Ir. In our tests it moved some heavy elements' by next to nothing, and Bi's in Bi₂Se₃ by over half.", "The gradient at Gd is less sure than the known error says: in our tests on three metals, Gd's was 0.4 to 1.6 times the measured one.", "The gradients are those of the magnetic state, whose order, uneven filling of the orbitals or slight distortion can give a site a gradient or an asymmetry that the structure's symmetry forbids. Where it makes a site's atoms differ, the largest is given. An NQR line leaves out the hyperfine field of that order, which would split it.", "The remaining notes are on the crystal's structure and ground state.", "r²SCAN can choose the wrong magnetic order in a metal."], "caution": "Some of these results are doubtful; see the notes after them.", "values": {"sites": {"Gd": {"Vzz_1e21_V_per_m2": -13.4, "asymmetry": 0.85, "isotope": "155Gd", "quadrupole_coupling_size_MHz": 412, "highest_NQR_line_MHz": 229}, "Ir": {"Vzz_1e21_V_per_m2": -34.3, "asymmetry": 0.85, "Vzz_axis": "along b (towards a neighbouring Ir)", "isotope": "191Ir", "quadrupole_coupling_size_MHz": 677, "highest_NQR_line_MHz": 377}, "Cu": {"Vzz_1e21_V_per_m2": 6.45, "asymmetry": 0.19, "isotope": "63Cu", "quadrupole_coupling_size_MHz": 34.3, "highest_NQR_line_MHz": 17.3}}}, "structure": {"cell": {"a": 4.199, "b": 5.697, "c": 8.258}, "sites": [["Gd", "4i", 0, 0, 0.2969], ["Ir", "4g", 0, 0.2654, 0], ["Cu", "2b", 0, 0.5, 0.5]], "relaxed_in": "r²SCAN", "starting_structure": "a guess, made by putting other elements into another crystal's structure, and relaxing or resizing it with learned potentials"}, "ground_state": {"method": "r²SCAN", "program": "dft", "energy_above_hull_meV_per_atom": 0, "magnetic_order": "ferromagnetic"}, "notes_on_the_results": {"notes": ["By Löwdin's projections in the DFT code, Ir's d orbitals hold 8.17 electrons, and dxy + dx²−y² − (dxz + dyz)/2 − dz² is +0.15, with z along the axis of Vzz. These counts move charge from anions to cations, so they compare only between sites with like neighbours, and to about 0.03 electron. A positive imbalance makes Vzz more positive, but uneven p orbitals, which aren't counted, often outweigh it.", "The gradient at Ir is less sure than the known error says.", "At Gd and Cu, a coarser mesh of k-points may change the gradient by up to a quarter, or by 0.04 × 10²¹ V/m² where it is small.", "Where the asymmetry is near 1, Vzz's sign and axis say little."]}, "run_times": {"this_property": ["r²SCAN single point with electric field gradients (5 atoms, 4,000 k-points, spin-polarised): 2.3 min on 16 vCPUs (Intel Xeon).", "r²SCAN single point with electric field gradients on a coarser k-mesh as a check (5 atoms, 1,944 k-points, spin-polarised): 1.9 min on 4 vCPUs (Intel Xeon).", "r²SCAN single point (5 atoms, 1,152 k-points, spin-polarised): 99 s on 4 vCPUs (AMD EPYC).", "Together these used 52 vCPU-minutes."]}}